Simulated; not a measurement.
{"formula": "Y3NiIn3Ge2", "space_group": "P-62m", "property": "Bader charges", "method": {"name": "r²SCAN, with Bader's analysis of the density", "program": "our DFT code", "known_error": "In our tests on over 100 crystals, our DFT code's and VASP's mean charges of an element differed by 0.01 e in the median, and by about 0.3 e at most, in perchlorates, where our DFT code's match a calculation with all the electrons."}, "notes": ["A Bader charge is not an oxidation state: in a salt it's usually smaller, and in an alloy it also counts how the atoms share the space.", "Our own script averages the atoms' charges, and gives any maximum of the density on a bond between two like atoms of a non-metal or metalloid to those atoms.", "Electrons between the atoms, as in an electride, count as an atom's unless the density has a maximum there."], "caution": "The crystal's structure or ground state is in some doubt; see the notes after the results.", "values": {"mean_charges_e": {"Y": 1.59, "Ni": -0.89, "In": -0.25, "Ge": -1.56}, "mean_basin_volumes_Å3": {"Y": 16.7, "Ni": 18.0, "In": 23.5, "Ge": 28.0}}, "structure": {"cell": {"a": 7.295, "c": 4.221}, "sites": [["Y", "3f", 0.4018, 0, 0], ["Ni", "1a", 0, 0, 0], ["In", "3g", 0.7621, 0, 0.5], ["Ge", "2d", "1/3", "2/3", 0.5]], "relaxed_in": "r²SCAN", "starting_structure": "a calculated one from the Alexandria database"}, "ground_state": {"method": "r²SCAN", "program": "our DFT code", "energy_above_hull_meV_per_atom": 31, "magnetic_order": "antiferromagnetic", "kind_of_order_is_decided_in_this_method": false}, "notes_on_the_results": {"notes": ["The remaining notes are on the crystal's structure and ground state.", "The magnetic order is undecided, since the lowest states are too close to rank with confidence. Only some starts reach its moments, and DFT often gives such a metal moments that the real one lacks, so this one's may not be real."]}, "run_times": {"this_property": ["Our DFT code, r²SCAN single point with Bader charges (18 atoms, 288 k-points, spin-polarised): 2.8 min on 16 vCPUs (AMD EPYC)."]}}